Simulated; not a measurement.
{"formula": "Zr4N3", "space_group": "C2/m", "property": "surface energy and work function", "of": {"face": "(3 1 -1)", "termination": "Zr4N3, with Zr4N3 at 2.31 Å beneath it as cut"}, "method": {"name": "r²SCAN on a slab", "program": "dft", "known_error": "In our r²SCAN tests, work functions were 0.2 eV too low on average and up to 0.7 (37 faces of 16 crystals), and five elements' mean surface energies within 21% of measurement; compounds' are untested."}, "notes": ["The surface stress is rough: in our test on one face of a metal, it went from 0.8 to 1.9 N/m with the mesh and the thickness.", "The cut breaks 38.1 Zr–Zr (3.15 to 3.45 Å) and 14.3 Zr–N (2.26 to 2.30 Å) bonds per nm², for the two new faces together.", "The slab is bare and stoichiometric. A learned potential (PET-OMat) chose its cut and starting positions, from which r²SCAN relaxed it. A reconstruction may have been missed, and no other thickness was tried."], "values": {"surface_energy_J_per_m2": 1.62, "work_function_eV": 2.79, "tensile_surface_stress_averaged_over_directions_N_per_m": 3.8, "outer_atoms_move_out_from_slab_middle_A": {"Zr": -0.08, "N": 0.08}}, "structure": {"cell": {"a": 10.785, "b": 3.262, "c": 5.615, "beta": 100.8}, "sites": [["Zr", "4i", 0.132, 0, 0.3681], ["Zr", "4i", 0.3735, 0, 0.1187], ["N", "2a", 0, 0, 0], ["N", "4i", 0.249, 0, 0.7534]], "relaxed_in": "r²SCAN", "starting_structure": "a calculated one from the Open Quantum Materials Database", "slab": {"atoms": 35, "thickness_A": 11.5, "surface_cell": {"a": 6.49, "b": 7.21, "gamma": 64.0}}}, "ground_state": {"method": "r²SCAN", "program": "dft", "energy_above_hull_meV_per_atom": 1, "magnetic_order": "none"}, "run_times": {"this_property": ["The learned potential PET-OMat, first guess at the structure, which DFT may not use (7 atoms): 8 s on 4 vCPUs (Intel Xeon).", "The learned potential PET-OMat, screening and relaxations of candidate slabs, 3 runs (at most 112 atoms): from 31 s (1 face) to 78 s (15 faces) on 16 vCPUs, summing to 2.7 min.", "r²SCAN relaxation in a fixed cell, 2 runs (cell with vacuum, 6 steps): 21 s (21 atoms, 84 k-points) and 22 s (35 atoms, 30 k-points) on 16 vCPUs (AMD EPYC).", "r²SCAN single point, 4 runs: from 54 s (7 atoms, 2,088 k-points) to 2.0 min (21 atoms, 170 k-points, cell with vacuum) on 4 vCPUs (Intel Xeon), summing to 5.7 min.", "r²SCAN relaxation in a fixed cell, 2 runs (cell with vacuum, 6 steps): 36 s (21 atoms, 84 k-points) and 73 s (42 atoms, 48 k-points) on 16 vCPUs (AMD EPYC).", "r²SCAN single point, 4 runs: from 28 s (7 atoms, 2,210 k-points) to 45 s (42 atoms, 85 k-points, cell with vacuum) on 16 vCPUs (AMD EPYC), summing to 2.6 min.", "Together these used 2.5 vCPU-hours.", "These runs were for 4 cuts of its faces together."]}}